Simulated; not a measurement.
{"formula": "PmSCl", "space_group": "P2_1/c", "property": "relaxed structure and formation energy", "method": {"name": "r²SCAN+rVV10", "program": "our DFT code"}, "notes": ["A learned potential took the relaxation's first steps, and DFT finished it. No distortion of lower symmetry was looked for, except any that an order of spins or orbitals brings, so the crystal may be unstable against one.", "The hull is built from a list of measured and predicted phases of these elements, in the same method. Most of those were relaxed by a learned potential and then loosely by DFT, which in a few left the potential's cell as it was.", "The density takes Pm's mass number as 145.", "The formation energy is relative to double hcp Pm, orthorhombic S₈ and Cl₂ molecules.", "Pm is calculated as trivalent, with its 4f electrons held in the core, so their moment and levels are left out. Its PAW file is pslibrary's, regenerated with an added f projector that was set by agreement with VASP.", "Holding 4f in the core leaves false steps in formation energy from one lanthanide to the next. The energy above the hull mostly cancels these steps. A frozen 4f shell overstates the lanthanides' contraction. In our r²SCAN tests against measured cells, insulators' volumes were typically 2% too large with Pr or Nd and 1 to 2% too small with Dy to Tm, against 0.5% too large with Y, La or Lu.", "Promethium has no stable isotope, so this crystal is radioactive.", "The gap in r²SCAN+rVV10 is usually too narrow, but the 4f levels that are left out, above all Pr's and Tb's, can really lie inside a wide gap, and make the real one narrower still."], "values": {"formation_energy_eV_per_atom": -2.567, "energy_above_hull_meV_per_atom": 7, "band_gap_eV": 2.99, "gap_is_direct": false, "least_direct_gap_eV": 3.08, "density_g_per_cm3": 4.47, "volume_Å3_per_atom": 26.3, "magnetic_order_without_4f_moments": "none", "dimensions_of_bonding": 3, "is_polar": false, "nearest_neighbours_Å": {"Pm–S": 2.78, "Pm–Cl": 2.86}, "neighbours": {"Pm": "4 S (1 at 2.78, 2 at 2.79 and 1 at 2.81 Å) and 3 Cl (2 at 2.86 and 1 at 2.93 Å)", "S": "4 Pm (1 at 2.78, 2 at 2.79 and 1 at 2.81 Å)", "Cl": "3 Pm (2 at 2.86 and 1 at 2.93 Å)"}, "lowest_mixture_of_other_formulas": [{"formula": "Pm3S2Cl5", "space_group": "P2_1/c", "share_of_atoms": 0.667, "formation_energy_eV_per_atom": -2.648, "structure_is_by_analogy": true}, {"formula": "Pm2S3", "space_group": "Pnma", "share_of_atoms": 0.333, "formation_energy_eV_per_atom": -2.428, "structure_is_by_analogy": true}], "energy_above_that_mixture_meV_per_atom": 7}, "structure": {"cell": {"a": 6.762, "b": 6.857, "c": 6.926, "beta": 100.65}, "sites": [["Pm", "4e", 0.1898, 0.0439, 0.2921], ["S", "4e", 0.0635, 0.7426, 0.5116], ["Cl", "4e", 0.4334, 0.1557, 0.6708]], "relaxed_in": "r²SCAN+rVV10", "before_relaxation": {"source": "a guess, made by putting other elements into another crystal's structure, and relaxing or resizing it with learned potentials", "space_group": "P2_1/c", "cell": {"a": 6.837, "b": 6.862, "c": 6.994, "beta": 100.75}, "sites": [["Pm", "4e", 0.1899, 0.0414, 0.2928], ["S", "4e", 0.058, 0.7434, 0.5118], ["Cl", "4e", 0.4377, 0.1662, 0.6605]]}}, "notes_on_the_results": {"notes": ["Through its 4 S and 3 Cl, Pm shares edges with 7 Pm, and corners with 4 Pm.", "Another structure of this formula, one built by analogy with a form of CeSCl, in space group Pbca, lies 10 meV per atom above the crystal.", "No moments survive from a start with parallel spins.", "The band gap is indirect, from a point near k = (0, 0.47, 0) to the zone-boundary point k = (0.5, 0, 0). The least direct gap lies at the zone-boundary point k = (0.5, 0, 0). Here k is in the reciprocal axes of the conventional cell."], "on_the_method": {"known_error": "On compounds with a large volume per atom in our tests, it missed measured formation enthalpies by 0.06 eV per atom and volumes by 1.7% on average. Its competing phases and elements may have used any of our builds. Put on one zero, their energies agreed within 0.13 meV per atom in nine of ten, but about one magnetic run in fifty ended in another state."}}, "run_times": {"relaxation_and_ground_state": ["The learned potential PET-OMat, first guess at the structure, which DFT may not use (12 atoms): 7 s on 4 vCPUs (AMD EPYC).", "Our DFT code, r²SCAN+rVV10 single point (12 atoms, 36 k-points, spin-polarised): 18 s on 4 vCPUs (Intel Xeon).", "Our DFT code, r²SCAN+rVV10 single point (12 atoms, 126 k-points): 16 s on 16 vCPUs (Intel Xeon).", "Our DFT code, r²SCAN+rVV10 relaxation (12 atoms, 36 k-points, 7 steps): 10 s on 16 vCPUs (Intel Xeon).", "Our DFT code, r²SCAN+rVV10 single point with band energies (12 atoms, 36 k-points, bands at 80 k-points): 7 s on 16 vCPUs (Intel Xeon).", "Our DFT code, r²SCAN+rVV10 single point with band energies, 2 runs (12 atoms, 36 k-points): 13 s (bands at 10 k-points) and 18 s (bands at 26 k-points) on 4 vCPUs (Intel Xeon).", "Together these used 13 vCPU-minutes."]}}